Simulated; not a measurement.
{"formula": "Zn4BeS5", "space_group": "I-4m2", "property": "doping limits", "method": {"name": "r²SCAN supercells of the charged native defects, at one k-point, corrected for their size, and set against HSE06's band edges", "program": "VASP 6.6.1, with our DFT code for the band edges and the permittivity, and pydefect 0.10.1 for the correction", "known_error": "Where two crystals' limits differed by 0.75 eV or more, the one with the lower value had reached the higher measured carrier density in 26 of 26 p-type pairs, mostly against three oxides, and 36 of 47 n-type ones, and in wide gaps the limits can be too hopeful by 0.7 eV or more."}, "notes": ["The limits are from vacancies of Zn, Be and S; interstitial Zn, Be and S; the antisites S on Zn, S on Be, Zn on S and Be on S. Net charges are in brackets, with any spin. With its electrons paired, each is taken at its usual charges, or, if it has none, at growing charges of both signs, up to one that is too great for it, and beyond 4 only as far as its ions' full charges lead. Unpaired electrons are tried where one of those states has a level for them. A listed state needn't be the defect's stable one anywhere in the gap, and at a high charge may include carriers that the host traps beside it. The supercell has 90 atoms, and its images lie 11.2 Å apart. There, at one mean-value k-point, away from Γ, VASP relaxed 98 defect structures with PBEsol, and then, with r²SCAN, each defect's best at each charge that it held. A relaxation stops, often at its first step in the second functional, once it is predicted to gain under 4 meV more in the first or 8 meV in the second, and that gain is counted. One that runs out of steps may have up to 50 meV left. The size correction (after Kumagai and Oba) uses a static permittivity of 8.2 to 8.5 by axis.", "A limit is the Fermi level at which the first of these native defects costs nothing, and says nothing of whether a dopant dissolves or is shallow.", "The remaining notes are on the crystal's structure and ground state.", "The gap in r²SCAN is typically 20 to 30% too narrow, by our tests."], "caution": "Some of these results are doubtful; see the notes after them.", "structure": {"cell": {"a": 3.726, "c": 26.625}, "sites": [["Zn", "4e", 0, 0, 0.1981], ["Zn", "4e", 0, 0, 0.4057], ["Be", "2a", 0, 0, 0], ["S", "2c", 0, 0.5, 0.25], ["S", "4f", 0, 0.5, 0.042], ["S", "4f", 0, 0.5, 0.6462]], "relaxed_in": "r²SCAN", "starting_structure": "a calculated one, made by putting other elements into a structure from the Materials Project or the Crystallography Open Database and relaxing it with the learned potential PET-OMat"}, "values": {"host_band_gap_eV": 3.75, "p_type_limit_above_valence_band_eV": -0.24, "n_type_limit_below_conduction_band_eV": 0.73, "growth_for_these_limits": "the best for each doping"}, "ground_state": {"method": "r²SCAN", "program": "our DFT code", "energy_above_hull_meV_per_atom": 22, "magnetic_order": "none"}, "notes_on_the_results": {"notes": ["Aligned by the mean electrostatic potential, HSE06's valence-band top lies 0.47 eV below r²SCAN's, and its conduction-band bottom 0.18 eV above r²SCAN's, whose gap is 3.11 eV with the supercell's settings. The chemical potentials are bounded by the crystal's competing phases, calculated in our DFT code with r²SCAN at 0 K. Any lower form of its own formula is ignored. These energies put the crystal 22 meV per atom above its competing phases of other formulas, which is within the functional's error, so it is taken as level with them, which narrows the chemical potentials' range or fixes them.", "p-type limit: −0.24 eV, counted from the valence-band top into the gap, and so inside the band. Only with the Fermi level there would interstitial Be (2+) cost nothing. In a gap this wide, the error in that edge leaves it open whether p-type doping is hindered. This is with chemical potentials, counted from the elements at 0 K, of −1.96 eV for Zn, −2.44 eV for Be and 0.00 eV for S, in equilibrium with elemental S, solid BeS from the Materials Project and solid ZnS from the Materials Project.", "In that growth, with the Fermi level at the valence-band top, the formation energies, in the order in which the donors would pin it, are 0.47 eV for interstitial Be (2+), 0.92 eV for the S vacancy (2+), 1.05 eV for interstitial Zn (2+), 1.54 eV for S on Be (2+), 1.61 eV for S on Zn (2+), 3.32 eV for Be on S (4+), 3.76 eV for Zn on S (4+), 3.70 eV for Zn on S (3+, spin 1/2), 1.30 eV for S on Be (+, spin 1/2), 4.08 eV for Be on S (3+, spin 1/2), 3.45 eV for Zn on S (2+), 1.74 eV for S on Zn (+, spin 1/2), 4.31 eV for Be on S (2+), 2.78 eV for the S vacancy (+, spin 1/2), 3.64 eV for interstitial Zn (+, spin 1/2), 5.10 eV for Zn on S (+, spin 1/2) and 6.23 eV for Be on S (+, spin 1/2). Where a defect costs more at a greater charge, by these energies it never takes that charge with the Fermi level in the gap. Interstitial Be (2+) has 4 S at 2.12 Å.", "n-type limit: 0.73 eV, counted from the conduction-band bottom into the gap. With the Fermi level there, the Be vacancy (2−) costs nothing. This is with chemical potentials, counted from the elements at 0 K, of 0.00 eV for Zn, −0.48 eV for Be and −1.96 eV for S, in equilibrium with elemental Zn, solid BeS from the Materials Project and solid ZnS from the Materials Project.", "In that growth, with the Fermi level at the conduction-band bottom, the formation energies, in the order in which the acceptors would pin it, are −1.46 eV for the Be vacancy (2−), −1.10 eV for the Zn vacancy (2−), 0.35 eV for the S vacancy (2−), 1.09 eV for the S vacancy (3−, spin 1/2), 3.81 eV for Zn on S (4−), 2.90 eV for Zn on S (3−, spin 1/2), 2.90 eV for Be on S (3−, spin 1/2), 3.88 eV for Be on S (4−), 2.06 eV for Zn on S (2−), 1.03 eV for the S vacancy (−, spin 1/2), 1.10 eV for the Be vacancy (−, spin 1/2), 2.41 eV for Be on S (2−), 2.63 eV for S on Be (2−), 1.48 eV for the Zn vacancy (−, spin 1/2), 3.48 eV for interstitial S (2−), 2.21 eV for Zn on S (−, spin 1/2), 3.00 eV for Be on S (−, spin 1/2), 3.97 eV for interstitial S (−, spin 1/2) and 4.20 eV for S on Be (−, spin 1/2). Where a defect costs more at a greater charge, by these energies it never takes that charge with the Fermi level in the gap. Around the Be vacancy (2−), its 4 nearest S (at first 2.17 Å away) move about 0.1 Å outwards.", "HSE06 often falls short in a gap this wide. DD-RSH-CAM, a hybrid whose exact exchange follows the crystal's screening in r²SCAN, puts the band edges 4.5 eV apart, by our DFT code and without spin–orbit coupling. With its edges in place of HSE06's, the same defects would give a p-type limit of 0.20 eV and an n-type limit of 1.00 eV. In our tests on four oxides and nitrides, published n-type limits lay within about 0.2 eV of DD-RSH-CAM's, and three p-type ones between the two hybrids'.", "S on Zn (4+), S on Zn (3+), S on Be (4+) and S on Be (3+) are left out, since each doesn't hold that charge here, and takes electrons from the valence band or from distant atoms. S on Be (4−) and S on Be (3−) are left out, since each doesn't hold that charge here, and gives electrons to the conduction band or to distant atoms. Whether a defect holds a charge was tested only in PBEsol or r²SCAN, so a state that is left out might be held with the Fermi level between r²SCAN's band edge and HSE06's. The p-type limit lies beyond r²SCAN's own band edge, so such a state could pin the Fermi level sooner."]}, "run_times": {"this_property": ["Our DFT code, r²SCAN single point (10 atoms, 49 k-points): 4 s on 4 vCPUs (Intel Xeon 6975P-C).", "Our DFT code, HSE06 single point with band energies (10 atoms, 25 k-points, bands at 3 k-points): 27 s on 16 vCPUs (AMD EPYC).", "Our DFT code, r²SCAN single point with band energies (10 atoms, 144 k-points, bands at 4 k-points): 11 s on 4 vCPUs (AMD EPYC).", "Our DFT code, r²SCAN DFPT Γ-point phonons, permittivity and Born charges with their ground state (10 atoms, 49 k-points, further k-points of its own for the field's response): 24 s on 16 vCPUs (AMD EPYC).", "pydefect, finite-size charge corrections, 134 runs: 2 to 3 s each on 4 vCPUs, summing to 5.7 min.", "Our DFT code, r²SCAN DFPT permittivity and Born charges with their ground state (10 atoms, 49 k-points, further k-points of its own for the field's response): 43 s on 4 vCPUs (AMD EPYC).", "Our DFT code, RPA@r²SCAN dielectric matrix at one q-point with its ground state (10 atoms, 9 k-points, 771 empty bands, 150 eV screening cutoff): 24 s on 16 vCPUs (AMD EPYC).", "Our DFT code, DD-RSH-CAM single point (10 atoms, 25 k-points): 17 s on 16 vCPUs (AMD EPYC).", "Our DFT code, DD-RSH-CAM's screened stand-in single point with band energies (10 atoms, 25 k-points, bands at 3 k-points): 89 s on 16 vCPUs (AMD EPYC).", "Its runs, timed or not, include those on the perfect crystal, and any on an element, but not those behind its hull of competing phases."]}}